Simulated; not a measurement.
{"formula": "CsGeBr3", "space_group": "R3m", "property": "relaxed structure and ground state", "method": {"name": "LDA", "program": "dft", "in_general": "The crystal is relaxed with density functional theory in a plane-wave PAW code, using LDA, the local density approximation, with spin. DFT starts from a learned potential's guess (PET-MAD or PET-OMat) where that lies near the starting structure, and from the starting structure too where the guess goes far. A few collinear magnetic orders are tried wherever a moment survives, and the relaxation keeps the starting symmetry unless such an order lowers it. All this is at 0 K, for perfectly ordered crystals, without zero-point energy, spin–orbit coupling, a Hubbard U or long-range dispersion forces.", "caveats": ["Its PAW files were made for PBE, and in tests two programs' LDA formation energies typically differed by 0.01 eV per atom, and by 0.02 in oxides."]}, "structure": {"cell": {"a": 7.613, "c": 9.328}, "sites": [["Cs", "3a", 0, 0, 0], ["Ge", "3a", 0, 0, 0.4967], ["Br", "9b", 0.1663, 0.8337, 0.3342]], "relaxed_in": "LDA", "starting_structure": "a calculated one from the Materials Project", "before_relaxation": {"space_group": "R3m", "cell": {"a": 7.939, "c": 10.005}, "sites": [["Cs", "3a", 0, 0, 0], ["Ge", "3a", 0, 0, 0.4758], ["Br", "9b", 0.1589, 0.8411, 0.3452]]}}, "values": {"volume_Å3_per_atom": 31.21, "density_g_per_cm3": 4.74, "formation_energy_eV_per_atom": -1.132, "band_gap_eV": 0.13, "least_direct_gap_eV": 0.13, "magnetic_order": "none"}, "notes_on_the_results": {"notes": ["Relaxed CsGeBr₃: space group R3m, which is within 0.1 Å of space group Pm-3m, 5 atoms in the primitive cell, 31.21 Å³ per atom, 4.74 g/cm³", "Neighbours: Cs has 12 Br (3 at 3.80 and 9 at 3.81 Å) [CsBr₁₂ cuboctahedron]. Ge has 6 Br (3 at 2.67 and 3 at 2.72 Å) [GeBr₆ octahedron]. Br has 2 Ge at 2.67 and 2.72 Å (179° apart) and 4 Cs (1 at 3.80 and 3 at 3.81 Å).", "Formation energy: −1.132 eV per atom, from bcc Cs (space group Im-3m), Ge (space group Fd-3m) and solid Br₂ (space group Cmce).", "Magnetism: no moments survive from a start with parallel spins.", "Band gap (LDA): 0.13 eV, direct, at the zone-boundary point k = (0, 0, 1.5). Here k is in the reciprocal axes of the conventional cell."]}, "run_times": {"this_calculation": ["LDA single point (5 atoms, 54 k-points, spin-polarised): 4 s on 4 vCPUs (AMD EPYC).", "LDA relaxation, 3 runs (5 atoms): from 6 s (108 k-points, 7 steps) to 16 s (256 k-points, 9 steps) on 4 vCPUs (AMD EPYC), summing to 30 s.", "LDA single point with band energies, 4 runs (5 atoms, 128 k-points): from 4 s (bands at 3 k-points) to 8 s (bands at 100 k-points) on 4 vCPUs (AMD EPYC), summing to 22 s.", "Together these used 3.7 vCPU-minutes."]}}